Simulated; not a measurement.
{"capacitor": "A film of polar (Pca2₁) Hf₀.₅Zr₀.₅O₂ (111), 6 cation planes thick, at +1% strain, between Ru(0001) electrodes", "model": "It's a periodic stack at 0 K, which starts as one domain with abrupt, coherent interfaces, though the search may move their outermost anions. One slab of the electrode joins the film's top to the next image's bottom, which shorts the capacitor. The cell's area is 46.2 Å², each plane has 4 of the film's cations, and the electrodes are strained onto it. The alloy is one ordered arrangement, with the same composition in every layer, so its gap can differ from a random alloy's. The strain is biaxial, and counted from the stress-free polar bulk. Below, the bulk is a crystal that is held at the film's lattice in the plane, and relaxed across it. Unless a change is named, the film starts stoichiometric, with each face ending in a whole plane of O, one for each outermost cation. Its polar axis is at about 55° to its normal. Polarisation is counted from the cubic fluorite's, with every O kept between its two planes of cations.", "method": "Plane-wave PAW DFT in VASP 6.6.1 at 520 eV, with 4 irreducible k-points, Gaussian smearing of 0.15 eV and no spin. For each face the learned potential PET-MAD proposed structures, from a basin-hopping search of the registry and the outermost atoms' places, at one orientation of the electrode. Where it found several low ones, they were ranked by three DFT steps each, in a film of 4 cation planes whose middle was held as in the bulk. The whole stack's atoms and its third cell vector were then relaxed in r²SCAN+rVV10, with PET-MAD proposing the steps. Every other method is a single point on that structure. A barrier is the distance from the Fermi level to the film's band edge, extrapolated to its outermost cations along the straight line of the electrostatic potential at its middle's atoms, whose slope is the field. In a polar (001) fluorite that line is fitted with a tail from each face, which falls to 31% a plane, so its field is the one that the middle would have without the faces' distortions. r²SCAN+rVV10's edges are those of a crystal that repeats the film's middle, on a Γ-centred mesh and without spin–orbit coupling. Each other method's edges are those, moved by its difference from r²SCAN+rVV10 in the bulk. r²SCAN+rVV10, PBEsol, LDA and RPBE, whose gaps are too small, are each self-consistent in the whole stack, as is TASK, whose gap is wider. The values with HSE06's edges keep r²SCAN+rVV10's potential and Fermi level in the stack. The polarisation is the Berry phase of the crystal that repeats the middle, and the displacement field adds the electrons' response to the film's field, by PBEsol's optical permittivity. A layer's offset is null where it lacks a fifth or more of the bulk's anions. A contact is a pair within 1.2 times the sum of its covalent radii, and isn't a bond where anions lie between two metals.", "known_errors": "These ideal interfaces miss our marks against measured ones, which are rough, oxidised and full of defects. Our 52 barriers with HSE06's edges are a mean of 0.6 eV (28%) off, counting three that we couldn't calculate as wholly wrong, and their changes between electrodes 0.47 eV (94%), with 71% of signs right. In GaN the Fermi level always came out too near the valence band, by up to 1.2 eV. In our own tests, HSE06 in the whole stack differed from its edges alone by a mean of 0.15 eV, and by up to 0.7 (25%). An electrode twice as thick moved two stacks' barriers by up to 0.07 eV (3%), and Quantum ESPRESSO matched VASP's PBEsol barriers to a mean of 0.01 eV (under 1%). The barriers' changes on switching also miss our mark. Eight are a mean of 0.7 eV (130%) from measured ones, which is worse than guessing no change. SrRuO₃'s screening length on BaTiO₃ is 2.1 and 3.4 times two measured ones. An electrode twice as thick moved two stacks' changes by 0.05 eV (14 and 10%). Faces of nearly the same energy can have very different barriers, and the search can miss a lower one. Between HfO₂, Hf₀.₅Zr₀.₅O₂ and ZrO₂ on one electrode, beyond the usual shift between those films, 30% of the barriers differed by over 0.25 eV (14% of their mean), and the worst by 2.5 eV, which can reverse the change on switching. So such a difference may come from the face that was found, and not from the film or electrode.", "numerical_checks": "The relaxation took 5 DFT points, and left a largest force of 0.018 eV/Å. A single point with spin, repeated with a tighter tolerance as it hadn't settled, ended with no moment over 0.05 µB. A finer k-mesh moves PBEsol's barriers by up to 0.001 eV (0.0% of its gap), and the voltage across the film from 0.181 to 0.180 V (by 0%).", "the_film's_bulk": {"lattice": "held at the film's in the plane", "atoms_in_its_cell": 12, "that_cell's_r²SCAN+rVV10_edges_A": [5.27, 5.055, 5.074], "angles_deg": [90.7, 90.7, 90.6], "gaps_eV": {"r²SCAN+rVV10": 4.57, "PBEsol": 4.01, "LDA": 3.96, "RPBE": 4.12, "TASK": 5.3, "HSE06": 5.73}, "the_polar_phase's_r²SCAN+rVV10_polarisation_across_the_film_uC_per_cm2": 29.9, "its_PBEsol_optical_permittivity": 5.32}, "the_electrodes": {"crystal": "hcp Ru", "face": "Ru(0001)", "r²SCAN+rVV10_bulk_a_b_c_A": [2.699, 2.699, 4.255], "principal_strains_to_fit_the_film_percent": [3.6, 0.9], "atomic_planes": 6, "atoms_in_its_first_plane": {"Ru": 7}}, "on_switching": {"about": "The downward state is the upward one inverted. Each polarity has its own lowest interfaces, so these include any change in their bonding or registry, which a real electrode may not follow. The effective screening length is ε₀ times the barrier's change over the displacement field's, and is negative where that bonding outweighs the imperfect screening.", "either_electrode": {"electron_barrier_with_the_polarisation_pointing_away_less_towards_it_eV": {"r²SCAN+rVV10": -0.19, "PBEsol": -0.18, "LDA": -0.18, "RPBE": -0.18, "TASK": -0.21, "the_methods_agree_in_sign": "yes", "PBEsol_on_a_finer_k-mesh": -0.18}, "r²SCAN+rVV10_effective_screening_length_A": -0.026}}, "polarised_upwards": {"outcome": "It stays polar, with 110% of the bulk's polarisation across its middle.", "between_the_outermost_cation_planes_A": 14.62, "barriers_at_the_bottom_and_top_eV": {"HSE06's edges on r²SCAN+rVV10's line-up": {"for_electrons": [2.25, 2.44], "for_holes": [3.45, 3.26]}, "r²SCAN+rVV10": {"for_electrons": [1.83, 2.02], "for_holes": [2.72, 2.52]}, "PBEsol": {"for_electrons": [1.56, 1.74], "for_holes": [2.42, 2.24]}, "LDA": {"for_electrons": [1.5, 1.68], "for_holes": [2.43, 2.25]}, "RPBE": {"for_electrons": [1.63, 1.81], "for_holes": [2.47, 2.29]}, "TASK": {"for_electrons": [2.2, 2.4], "for_holes": [3.08, 2.88]}, "PBEsol_on_a_finer_k-mesh": {"for_electrons": [1.56, 1.74], "for_holes": [2.42, 2.24]}}, "upward_field_in_the_film_MV_per_cm": {"r²SCAN+rVV10": 1.3, "PBEsol": 1.2, "LDA": 1.2, "RPBE": 1.2, "TASK": 1.4}, "r²SCAN+rVV10_in_the_middle": {"upward_polarisation_of_its_structure_at_no_field_uC_per_cm2": 32.8, "upward_displacement_field_uC_per_cm2": 33.4, "strain_across_the_film_percent": 0.0}, "r²SCAN+rVV10_cation_planes_from_the_bottom": {"height_A": [0.0, 2.94, 5.87, 8.79, 11.72, 14.62], "cations'_offset_above_their_layer's_anions_A": [0.15, 0.18, 0.17, 0.17, 0.17, 0.22], "that_offset_in_the_bulk_A": [0.16, 0.16, 0.16, 0.16, 0.16, 0.16], "states_at_the_Fermi_level_per_eV_and_cation": [0.099, 0.0059, 0.00028, 0.00037, 0.0068, 0.13], "nearest_phase_of_each_layer": ["polar upwards", "polar upwards", "polar upwards", "polar upwards", "polar upwards", "polar upwards, but distorted"], "cations'_mean_Bader_charge_e": [2.57, 2.67, 2.68, 2.68, 2.67, 2.52]}, "r²SCAN+rVV10_interfaces": {"bottom": {"outermost_cations_to_the_electrode's_first_plane_A": 2.85, "that_plane's_buckling_A": 0.16, "outermost_non-metals'_heights_beyond_those_cations_A": {"O": [0.7, 0.77, 0.8, 0.96]}, "contacts_from_the_film_to_the_electrode": [{"pair": "O–Ru", "per_nm2": 10.8, "shortest_and_mean_A": [1.98, 2.17]}, {"pair": "Zr–Ru", "per_nm2": 17.3, "shortest_and_mean_A": [2.94, 3.43]}, {"pair": "Hf–Ru", "per_nm2": 15.2, "shortest_and_mean_A": [2.98, 3.41]}], "Bader_charge_of_the_electrode's_nearer_half_e_per_nm2": 1.27, "outermost_non-metals'_mean_Bader_charges_e": {"O": -1.24}, "search": "Of 192 structures relaxed on PET-MAD, no other was distinct and low enough to try in DFT."}, "top": {"outermost_cations_to_the_electrode's_first_plane_A": 2.78, "that_plane's_buckling_A": 0.15, "outermost_non-metals'_heights_beyond_those_cations_A": {"O": [-0.27, 0.64, 0.74, 0.78]}, "contacts_from_the_film_to_the_electrode": [{"pair": "O–Ru", "per_nm2": 6.5, "shortest_and_mean_A": [2.04, 2.08]}, {"pair": "Zr–Ru", "per_nm2": 17.3, "shortest_and_mean_A": [2.94, 3.39]}, {"pair": "Hf–Ru", "per_nm2": 13.0, "shortest_and_mean_A": [3.01, 3.29]}], "Bader_charge_of_the_electrode's_nearer_half_e_per_nm2": -0.71, "outermost_non-metals'_mean_Bader_charges_e": {"O": -1.27}, "search": "PET-MAD relaxed 192 structures, and DFT tried 4. In J/m² over the chosen one they had 0.00, 0.03, 0.11, 0.29 in r²SCAN+rVV10, roughly, and 0.00, 0.01, 0.08, 0.30 on PET-MAD."}}, "r²SCAN+rVV10_structure": {"formula": "O48Hf12Zr12Ru42", "cell_A": [[-3.521, 6.289, 0.0], [-7.342, 0.0, 0.0], [-1.571, -2.197, 30.623]], "only_these_atoms_are_printed": "those from 0.7 Å inside the outermost cations' planes to 3.7 Å outside", "atoms_x_y_z_A": "Ru -7.91 4.74 -2.92; Ru -5.85 2.97 -2.92; Ru -3.82 1.15 -2.89; Ru -6.35 0.39 -2.87; Ru -1.17 2.01 -2.84; Ru -3.29 3.86 -2.80; Ru -5.37 5.63 -2.76; O -7.88 4.50 -0.96; O -1.08 1.63 -0.80; O -5.70 1.07 -0.77; O -3.32 4.23 -0.70; O -5.51 5.39 -0.42; Hf -3.56 6.24 -0.10; Zr -5.23 3.22 -0.05; Zr -7.41 6.27 -0.03; Hf -9.03 3.26 0.19; O -3.56 2.02 0.52; O -5.05 5.57 14.07; O -8.69 3.59 14.35; Hf -6.77 4.32 14.49; Zr -3.24 4.34 14.61; Zr -1.05 1.34 14.70; Hf -4.91 1.41 14.70; O -6.56 0.15 15.26; O -2.97 1.67 15.36; O -5.06 3.44 15.40; Ru -5.99 0.40 17.32; Ru -3.14 1.40 17.38; Ru -7.37 4.96 17.40; Ru -5.29 3.26 17.42; Ru -7.94 2.34 17.43; Ru -4.70 5.87 17.44; Ru -2.59 4.10 17.47"}}, "run_times": ["r²SCAN+rVV10 relaxation of the film's bulk crystal in VASP, 2 runs (12 atoms): 830 to 1,061 s each on 32 vCPUs (AMD EPYC).", "r²SCAN+rVV10, PBEsol, LDA, RPBE, TASK band edges of the film's bulk crystal in VASP (12 atoms): 119 s on 32 vCPUs (AMD EPYC).", "HSE06 band edges of the film's bulk crystal in VASP (12 atoms): 3,799 s on 32 vCPUs (AMD EPYC).", "r²SCAN+rVV10 Berry phases and PBEsol optical permittivity of the film's bulk crystal in VASP (12 atoms): 849 s on 32 vCPUs (Intel Xeon).", "r²SCAN+rVV10 relaxation of an electrode's bulk crystal in VASP (2 atoms): 217 s on 16 vCPUs (AMD EPYC).", "search for an interface's structure with the learned potential PET-MAD, 2 runs (78 atoms): 296 to 480 s each on 32 vCPUs (AMD EPYC, Intel Xeon).", "first relaxation of a capacitor with the learned potential PET-MAD, 5 runs (90 to 114 atoms): 11 to 19 s each on 8 vCPUs (AMD EPYC).", "r²SCAN+rVV10 relaxation of a capacitor in VASP, with steps from PET-MAD, 5 runs (90 to 114 atoms): 1,328 to 2,485 s each on 32 vCPUs (AMD EPYC, Intel Xeon).", "r²SCAN+rVV10 single point of a capacitor in VASP, with Bader charges by critic2 (114 atoms): 1,047 s on 32 vCPUs (Intel Xeon).", "PBEsol, LDA, RPBE single points of a capacitor in VASP (114 atoms): 840 s on 32 vCPUs (AMD EPYC).", "PBEsol single point of a capacitor in VASP (114 atoms): 737 s on 32 vCPUs (Intel Xeon).", "r²SCAN+rVV10 single point of a capacitor with spin in VASP (114 atoms): 2,625 s on 32 vCPUs (AMD EPYC).", "tighter r²SCAN+rVV10 single point of a capacitor with spin in VASP (114 atoms): 3,615 s on 32 vCPUs (Intel Xeon).", "TASK single point of a capacitor in VASP (114 atoms): 1,376 s on 32 vCPUs (AMD EPYC).", "r²SCAN+rVV10 band edges and Berry phase of a crystal that repeats the film's middle in VASP (12 atoms): 63 s on 32 vCPUs (Intel Xeon)."]}